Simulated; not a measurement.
{"formula": "BaCuCm2O5", "space_group": "P4/mbm", "property": "relaxed structure and formation energy", "method": {"name": "r²SCAN+U (U = 3 eV on Cu)", "program": "dft", "known_error": "On oxides, oxysalts and halides of mono- and divalent Cu in our tests, each left out of the fit of its elements' energies, it missed measured formation enthalpies by 0.02 eV per atom on average."}, "notes": ["DFT took every step of the relaxation. No distortion of lower symmetry was looked for, except any that an order of spins or orbitals brings, so the crystal may be unstable against one.", "The values with spin–orbit coupling rest on a further run, with no atom moved and the spins started along c. All the others leave it out. With Pa to Cm we haven't tested the coupling's effect on the formation energy against measurement, and it can differ much between functionals and between programs.", "The hull is built from a list of measured and predicted phases of these elements, in the same method. Most of those were relaxed by a learned potential and then loosely by DFT, which in a few left the potential's cell as it was.", "The energies of the metals with a U, and of O₂, F₂ and Cl₂, each have a shift that is fitted to measured formation enthalpies.", "The density takes Cm's mass number as 247.", "A label such as O1 counts that element's sites, in the structure's order.", "Nearly all the compounds of Cm from which the hull is built are copies of like elements' compounds, so a missing competing phase is likelier than usual.", "Curium has no stable isotope, so this crystal is radioactive.", "In our tests on ten oxides and oxychlorides of divalent Cu, the gap in r²SCAN with a U missed measured ones by 0.4 eV on average, and was from 1.0 too narrow to 0.4 too wide.", "With spin–orbit coupling a gap in r²SCAN+U is usually too narrow, so it needn't be nearer the real one than the gap without.", "r²SCAN+U can choose the wrong magnetic order, or give one to a crystal that really has none."], "caution": "Some of these results are doubtful; see the notes after them.", "values": {"formation_energy_eV_per_atom": -2.87, "energy_above_hull_meV_per_atom": 0, "band_gap_eV": 1.61, "gap_is_direct": false, "least_direct_gap_eV": 1.71, "density_g_per_cm3": 9.98, "volume_Å3_per_atom": 14.33, "magnetic_order": "antiferromagnetic", "kind_of_order_is_decided_in_this_method": true, "net_moment_μB_per_formula_unit": 0.0, "formation_energy_with_spin_orbit_eV_per_atom": -2.857, "band_gap_with_spin_orbit_eV": 1.3, "dimensions_of_bonding": 3, "is_polar": false, "nearest_neighbours_Å": {"Cu–O": 1.94, "Cm–O": 2.3, "Ba–O": 2.91}, "neighbours": {"Ba": "10 O (2 at 2.91 and 8 at 2.93 Å)", "Cu": "4 O at 1.94 Å [CuO₄ square, angles 86 to 94°]", "Cm": "8 O (2 at 2.30, 2 at 2.46 and 4 at 2.58 Å)", "O1": "4 Cm at 2.46 Å and 2 Ba at 2.91 Å", "O2": "1 Cu at 1.94 Å, 3 Cm (1 at 2.30 and 2 at 2.58 Å) and 2 Ba at 2.93 Å"}, "shortest_distances_of_other_pairs_Å": {"Cm–Cm": 3.26, "Ba–Cu": 3.33, "Cu–Cm": 3.34, "Ba–Cm": 3.81}, "lowest_mixture_of_other_formulas": [{"formula": "Ba2Cu3CmO6", "space_group": "P4/mmm", "share_of_atoms": 0.444, "formation_energy_eV_per_atom": -2.121, "structure_is_by_analogy": true}, {"formula": "Cm2O3", "space_group": "Ia-3", "share_of_atoms": 0.37, "formation_energy_eV_per_atom": -3.588, "structure_is_by_analogy": true}, {"formula": "BaCmO3", "space_group": "Pnma", "share_of_atoms": 0.185, "formation_energy_eV_per_atom": -3.146, "structure_is_by_analogy": true}], "energy_above_that_mixture_meV_per_atom": -16}, "structure": {"cell": {"a": 6.654, "c": 5.823}, "sites": [["Ba", "2a", 0, 0, 0], ["Cu", "2d", 0, 0.5, 0], ["Cm", "4h", 0.1732, 0.6732, 0.5], ["O", "2b", 0, 0, 0.5], ["O", "8k", 0.3592, 0.8592, 0.2428]], "relaxed_in": "r²SCAN+U (U = 3 eV on Cu)", "before_relaxation": {"source": "a guess, made by putting other elements into another crystal's structure, with its cell estimated from like compounds, by learned potentials and a fit to DFT's volumes", "space_group": "P4/mbm", "cell": {"a": 6.669, "c": 5.773}, "sites": [["Ba", "2a", 0, 0, 0], ["Cu", "2d", 0, 0.5, 0], ["Cm", "4h", 0.1732, 0.6732, 0.5], ["O", "2b", 0, 0, 0.5], ["O", "8k", 0.3611, 0.8611, 0.2433]]}}, "notes_on_the_results": {"notes": ["Through its 10 O, Ba shares faces with 8 Cm, edges with 4 Ba and 4 Cu, and corners with 2 Ba and 8 Cm. Through its 4 O, Cu shares edges with 4 Ba and 4 Cm, and corners with 4 Cm. Through its 8 O, Cm shares faces with 4 Ba and 5 Cm, edges with 2 Cu, and corners with 4 Ba, 2 Cu and 2 Cm.", "The formation energy is relative to bcc Ba, Cu's fitted energy, antiferromagnetic distorted double hcp Cm and O₂'s fitted energy.", "Another structure of this formula, one built by analogy with a form of BaSm₂CuO₅, in space group Pnma, lies 6 meV per atom above the crystal.", "The relaxed crystal is itself among the listed phases, one built by analogy with a form of BaNd₂CuO₅.", "Occupations of the d shells' natural orbitals, out of 1 for each spin, with U = 3 eV on Cu: Cu, majority 1.00 × 2, 0.99 × 2, 0.97 and minority 1.00 × 2, 0.99, 0.96, 0.45.", "The electrons with a U may settle in several states, and this is the lowest that a search found in this cell.", "The band gap is indirect, from M to a point near k = (0.3, 0.3, 0.5). The least direct gap lies at A. Here k is in the reciprocal axes of the conventional cell."]}, "run_times": {"relaxation_and_ground_state": ["r²SCAN+U single point, 24 runs (spin-polarised): from 39 s (18 atoms, 24 k-points, light settings) to 2.7 min (18 atoms, 144 k-points) on 4 vCPUs (Intel Xeon), summing to 36 min.", "r²SCAN+U single point, 4 runs (spin-polarised): from 16 s (36 atoms, 18 k-points, light settings) to 41 s (36 atoms, 16 k-points, light settings) on 16 vCPUs, summing to 1.8 min.", "r²SCAN+U search for the lowest filling of the orbitals, 2 runs (18 atoms, 3×3×3 k-mesh, spin-polarised, light settings): 33 s to 2.9 min each on 4 vCPUs (Intel Xeon).", "r²SCAN+U relaxation, 2 runs (18 atoms, 36 k-points, spin-polarised): 39 s (6 steps) and 84 s (7 steps) on 16 vCPUs.", "r²SCAN+U single point with band energies, 4 runs (18 atoms, spin-polarised): from 25 s (36 k-points, bands at 17 k-points) to 46 s (144 k-points, bands at 34 k-points) on 16 vCPUs, summing to 2.3 min.", "r²SCAN+U+SOC single point with band energies, 2 runs (18 atoms, 36 k-points): 4.6 min (bands at 17 k-points) and 16 min (with a search for the band edges over many further k-points) on 16 vCPUs (Intel Xeon).", "Together these used 9.6 vCPU-hours."]}}